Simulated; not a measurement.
{"formula": "Nd4V5Si4O22", "space_group": "P-1", "property": "magnetic ground state among collinear orders", "method": {"name": "r²SCAN+U (U = 1 eV on V)", "program": "our DFT code", "known_error": "On oxides and halides with a U in our tests, it told rightly whether a magnet has a net moment or is an antiferromagnet in 158 of 184, missed measured ordered moments by 0.3 μB on average, and gave an order to 10 of 11 that really have none. Its competing phases and elements may have used one too. Put on one zero, their energies agreed within 0.13 meV per atom in nine of ten, but about one magnetic run in fifty ended in another state."}, "notes": ["The moments are spins alone, and a site's is that within a sphere whose radius is about 0.4 of its atom's shortest bond.", "A label such as V1 counts that element's sites, in the structure's order.", "Nd is calculated as trivalent, with its 4f electrons held in the core, so their moment and levels are left out. Its PAW file is pslibrary's, regenerated with an added f projector that was set by agreement with VASP.", "In our tests on oxides, the gap in r²SCAN with a U missed measured ones by 0.5 eV on average, and was about as often too wide as too narrow.", "With a U, an order of the d orbitals can distort a crystal far more than it really does."], "caution": "Some of these results are doubtful; see the notes after them.", "structure": {"cell": {"a": 5.614, "b": 7.236, "c": 11.041, "alpha": 80.16, "beta": 89.72, "gamma": 67.55}, "sites": [["Nd", "2i", 0.1332, 0.7125, 0.2568], ["Nd", "2i", 0.4152, 0.145, 0.251], ["V", "1a", 0, 0, 0], ["V", "1b", 0, 0, 0.5], ["V", "1c", 0, 0.5, 0], ["V", "1d", 0.5, 0, 0], ["V", "1e", 0.5, 0.5, 0], ["Si", "2i", 0.2011, 0.5921, 0.7293], ["Si", "2i", 0.3669, 0.2754, 0.5428], ["O", "2i", 0.0137, 0.4511, 0.1835], ["O", "2i", 0.0624, 0.8229, 0.6604], ["O", "2i", 0.1503, 0.7001, 0.0143], ["O", "2i", 0.2165, 0.1209, 0.5835], ["O", "2i", 0.2383, 0.0448, 0.868], ["O", "2i", 0.2466, 0.4367, 0.6348], ["O", "2i", 0.2723, 0.9557, 0.1297], ["O", "2i", 0.3233, 0.3747, 0.4009], ["O", "2i", 0.3298, 0.8441, 0.408], ["O", "2i", 0.3607, 0.2863, 0.0221], ["O", "2i", 0.4649, 0.548, 0.8079]], "relaxed_in": "r²SCAN+U (U = 1 eV on V)", "starting_structure": "a measured one from the Crystallography Open Database"}, "values": {"magnetic_order_without_4f_moments": "ferromagnetic", "kind_of_order_is_decided_in_this_method": false, "net_moment_without_4f_moments_μB_per_formula_unit": 9.0, "magnetisation_without_4f_moments_T": 0.26, "site_moments_without_4f_moments_μB": {"V1": 1.4, "V4": 1.14, "V2": 1.53, "V3": 1.43, "V5": 1.5}, "list_of_orders": [{"order": "parallel spins", "energy_meV_per_magnetic_atom": 0}, {"order": "spins opposed in none of the V–V pairs at 2.81 Å, none at 3.62 Å, half at 5.53 Å and half at 6.07 Å", "energy_meV_per_magnetic_atom": 0.2}, {"order": "spins opposed in none of the V–V pairs at 2.81 Å, none at 3.62 Å, all at 5.53 Å and all at 6.07 Å", "energy_meV_per_magnetic_atom": 0.3}, {"order": "spins opposed in none of the V–V pairs at 2.81 Å, half at 3.62 Å, half at 5.53 Å and none at 6.07 Å", "energy_meV_per_magnetic_atom": 13.9}, {"order": "spins opposed in all of the V–V pairs at 2.81 Å, half at 3.62 Å, all at 5.53 Å and half at 6.07 Å", "energy_meV_per_magnetic_atom": 49}]}, "ground_state": {"method": "r²SCAN+U", "program": "our DFT code", "energy_above_hull_meV_per_atom": 0}, "notes_on_the_results": {"notes": ["By their coarse meshes of k-points, the list's energies can be several meV off.", "The crystal's relaxation began in space group C2/m with 35 atoms in the primitive cell, and didn't keep that symmetry.", "The magnetic order is undecided, since the lowest states are too close to rank with confidence. One of them has a net moment of 5.0 μB per formula unit, and the values are for another.", "This is the lowest state found from 32 collinear starts. The list's distances and energies, per V, are from rougher runs with fewer k-points, on the structure to which parallel spins first relaxed. With the two compared states relaxed and with the full k-points, the best other state lies 0.3 meV per V higher. The list leaves out further states, from +14.1 up.", "Parallel spins gain 14.2 meV per V by a distortion that changes the crystal's symmetry, to which an opposed order led, and the comparison allows for that.", "The electrons with a U may settle in several states, and this is the lowest that a search found in this cell. The orbitals with a U have less symmetry than the starting structure, and the atoms were free to follow."]}}